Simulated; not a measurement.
{"formula": "ZnSeO3", "space_group": "Pnma", "property": "point defect", "of": {"defect": "Pm on Zn's site"}, "method": {"name": "r²SCAN supercell at one k-point, searched from several starting structures in PBEsol, corrected for its size, and set against HSE06's band edges, with the 4f electrons of Pm held in the core, as many as Pm³⁺ has", "program": "VASP 6.6.1, with our DFT code for the band edges and the permittivity, and pydefect 0.10.1 for the correction", "known_error": "This sort of defect wasn't checked systematically, but donors' levels deeper than 0.1 eV were 0.4 eV from measured ones on average, and anion vacancies' 0.6 eV; any level at which the 4f shell of Pm gains or loses an electron is missing, and so is any charge that needs one; formation energies were 0.5 eV off for Schottky and Frenkel pairs, nearly all in halides, and a like calculation of neutral oxygen vacancies was 0.8 eV off."}, "notes": ["Charges from +1 to −1 were calculated, in a supercell of 80 atoms whose images lie 10.1 Å apart. There, at one mean-value k-point, away from Γ, VASP relaxed twelve defect structures with PBEsol, and then, with r²SCAN, the best at each charge that the defect held. A relaxation stops, often at its first step in the second functional, once it is predicted to gain under 4 meV more in the first or 8 meV in the second, and that gain is counted. One that runs out of steps may have up to 50 meV left. The size correction (after Kumagai and Oba) uses a static permittivity of 10 to 21 by axis.", "The 4f electrons of Pm are held in the core, so any band edge, level or trapping that they would bring is left out.", "This Pm has its usual valence at a charge of +1, so at −1 the last electrons may be trapped on the host's atoms beside it. Only the nearest neighbours are listed, so longer bonds may be left out. HSE06 often makes so wide a gap too narrow, by a few tenths of an eV or, in the widest, by over 2 eV, so levels may lie further from one edge or both than is given, and one just inside the true gap may be missed. The edges' error also passes into the formation energies of charged states, and of those with a shallow or localised carrier.", "The remaining notes are on the crystal's structure and ground state.", "A real form can lie above another if it is made at high pressure or temperature. DFT can also misrank two forms, as r²SCAN puts rutile above anatase, and hcp Co above bcc.", "The gap in r²SCAN is typically 20 to 30% too narrow, by our tests."], "caution": "The crystal's structure or ground state is in some doubt; see the notes after the results.", "structure": {"cell": {"a": 5.929, "b": 7.661, "c": 5.046}, "sites": [["Zn", "4a", 0, 0, 0], ["Se", "4c", 0.0271, 0.25, 0.484], ["O", "4c", 0.0743, 0.25, 0.8203], ["O", "8d", 0.1878, 0.0777, 0.3679]], "relaxed_in": "r²SCAN", "starting_structure": "a calculated one from the Materials Project"}, "values": {"host_band_gap_eV": 5.18, "stable_charges": [1, -1], "transition_levels": [{"charges": "+1/-1", "above_valence_band_eV": 3.21, "below_conduction_band_eV": 1.97}], "formation_energy_with_fermi_level_at_valence_band_top_eV": {"+1": -0.38, "0": 3.46, "-1": 6.04}, "formation_energy_with_fermi_level_in_mid_gap_eV": 2.21, "growth_for_these_energies": {"favours_the_defect": "most", "chemical_potentials_from_elements_at_0_K_eV": {"Pm": -8.54, "Zn": -2.04}, "in_equilibrium_with": ["elemental Se", "solid ZnO from the Materials Project", "solid Pm₂(SeO₃)₃ (structure by analogy)"]}}, "ground_state": {"method": "r²SCAN", "program": "our DFT code", "energy_above_hull_meV_per_atom": 44, "magnetic_order": "none"}, "notes_on_the_results": {"notes": ["Aligned by the mean electrostatic potential, HSE06's valence-band top lies 0.59 eV below r²SCAN's, and its conduction-band bottom 0.41 eV above r²SCAN's, whose gap is 4.18 eV with the supercell's settings. Unless it is said below, a deep level stays put while those edges move, so its depth changes by that edge's shift.", "The level (+1/−1) takes more than one electron at once (negative U), and there the charge 0 lies 0.63 eV higher.", "At a charge of +1, it has 6 O at 2.31 to 2.37 Å, where Zn had 6 O at 2.06 to 2.25 Å. At a charge of −1, it has 6 O at 2.17 to 2.50 Å, where Zn had 6 O at 2.06 to 2.25 Å, and lies 0.3 Å off the site, and one O atom has moved 1.1 Å towards the defect's site.", "O₂ is taken as no richer than at 1000 K and 1 bar, and all else is at 0 K. With the Fermi level less than 0.38 eV above the valence-band top its energy is below zero, so it would form until it had pushed the Fermi level back.", "The remaining notes are on the crystal's structure and ground state.", "The crystal lies 44 meV per atom above another structure of this formula, a measured one (COD 9017370) in space group Pbca."]}, "run_times": {"this_property": ["Our DFT code, r²SCAN single point (20 atoms, 54 k-points): 9 s on 4 vCPUs (Intel Xeon 6975P-C).", "Our DFT code, HSE06 single point with band energies (20 atoms, 24 k-points, bands at 3 k-points): 77 s on 16 vCPUs (Intel Xeon).", "Our DFT code, r²SCAN single point with band energies (20 atoms, 96 k-points, bands at 4 k-points): 12 s on 4 vCPUs (Intel Xeon).", "Our DFT code, r²SCAN DFPT Γ-point phonons, permittivity and Born charges with their ground state (20 atoms, 54 k-points, further k-points of its own for the field's response): 56 s on 16 vCPUs (AMD EPYC).", "pydefect, finite-size charge corrections, 11 runs: 2 to 3 s each on 4 vCPUs (AMD EPYC), summing to 26 s.", "Its runs, timed or not, include those on the perfect crystal, and any on an element, but not those behind its hull of competing phases."]}}